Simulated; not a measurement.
{"formula": "CsMnTe2", "space_group": "C2/m", "property": "magnetic ordering temperature, exchange couplings and magnons", "method": {"name": "r²SCAN linear response, with a classical Monte Carlo", "program": "The DFT code and UppASD 6.0.2"}, "notes": ["These values belong to the calculated collinear order, which may well not be the real one, and another order would have others.", "The spins are turned slightly, with all the electrons free to relax, and the energy is mapped on E = −Σ J e·e over pairs of unit vectors, so a positive J favours parallel spins.", "The model leaves out anisotropy, which can hold a collinear order against a small gain.", "The Curie–Weiss temperature is much rougher than an ordering temperature, and can have the wrong sign where couplings compete.", "A coupling's neighbours are the number of such pairs that an atom of its first site has, on average.", "With the same couplings, quantum spins S would have mean-field and Curie–Weiss temperatures (S + 1)/S times as large as these classical ones.", "An element's sites are numbered as they come in the structure.", "The values leave out spin–orbit coupling.", "The remaining notes are on the crystal's structure and ground state.", "r²SCAN+rVV10 can choose the wrong magnetic order, or give one to a crystal that really has none."], "caution": "Some of these results are doubtful; see the notes after them.", "values": {"neel_temperature_K": null, "mean_field_temperature_K": null, "curie_weiss_temperature_K": -342, "model_keeps_the_order": false, "magnon_bandwidth_meV": null, "mean_spins_with_what_they_induce_μB": {"Mn": 3.86}, "chief_couplings": [{"pair": "Mn–Mn", "distance_Å": 3.47, "neighbours": 2, "spins": "opposed", "J_meV": -37.4}, {"pair": "Mn–Mn", "distance_Å": 3.93, "neighbours": 2, "spins": "parallel", "J_meV": -8.4}, {"pair": "Mn–Mn", "distance_Å": 7.86, "neighbours": 2, "spins": "parallel", "J_meV": -1.5}, {"pair": "Mn–Mn", "distance_Å": 8.11, "neighbours": 1, "spins": "opposed", "J_meV": -4.2}, {"pair": "Mn–Mn", "distance_Å": 8.19, "neighbours": 4, "spins": "parallel", "J_meV": 1.9}]}, "structure": {"cell": {"a": 20.655, "b": 3.93, "c": 7.182, "beta": 109.32}, "sites": [["Cs", "4i", 0.0841, 0, 0.3357], ["Mn", "4i", 0.1789, 0, 0.8822], ["Te", "4i", 0.2638, 0, 0.2728], ["Te", "4i", 0.4136, 0, 0.1362]], "relaxed_in": "r²SCAN+rVV10", "starting_structure": "a calculated one from the Alexandria database"}, "ground_state": {"method": "r²SCAN+rVV10", "program": "dft", "energy_above_hull_meV_per_atom": 51, "magnetic_order": "antiferromagnetic"}, "notes_on_the_results": {"notes": ["In this calculation it is an insulator, with a gap of 0.29 eV. That is judged on a k-mesh, between whose points so narrow a gap may close. The moment on Te1 (0.17 μB) counts as induced, and not as a spin. Induced moments are by Hirshfeld's partitioning.", "All of one atom's couplings add up to: Mn +62.5 meV. In such a sum each counts as positive where it favours this order. The model fades them out between 7 and 14 Å, and each sum is of the faded ones, though the chief couplings are given whole. In the model, parallel spins lie 75 meV per spin above this order, with the structure held.", "Cooled in UppASD, the model ends in a spiral or canted state, 0.94 meV per spin below this order. That gain is 2.9% of the cooled state's energy. In that state the Mn–Mn pairs at 3.47 Å that are opposed in this order have a mean cosine of −0.89, and the Mn–Mn pairs at 3.93 Å that are parallel in this order have a mean cosine of +0.57.", "In a classical Monte Carlo (UppASD) the cooled state orders at 62 K, against 247 K in mean field. Since that state isn't the collinear order that was calculated, neither of its temperatures is given as a value. Couplings from small turns may not hold so far from the calculated order, so they suggest only that turning some spins would lower it.", "The response is on a k-mesh of 108 points, with a smearing of 0.05 eV.", "For Cr, Mn, Fe and Ni, r²SCAN's couplings are usually too strong (judging by Alaei et al., arXiv:2504.15764). Classical spins order too low, which partly hides that in the temperature.", "The remaining notes are on the crystal's structure and ground state.", "The crystal's relaxation began in space group P-1 with 8 atoms in the primitive cell, and ended within 0.03 Å of the higher symmetry of space group C2/m.", "Learned potentials relaxed some other structures of this formula and put them higher, and DFT didn't calculate them, so one may still be lower.", "Against the structure on which the magnetic orders were first compared, the lowest one's relaxation strains the crystal by up to 2.4% and shifts atoms by up to 0.08 Å.", "Calculated moments can open a gap as narrow as this crystal's in one that is really a metal, as r²SCAN's do in TaSe₂, though a real gap may also be wider."]}, "run_times": {"this_property": ["r²SCAN single point (8 atoms, 72 k-points, spin-polarised, light settings): 21 s on 16 vCPUs (Intel Xeon).", "r²SCAN single point with exchange couplings (8 atoms, 108 k-points, spin-polarised): 4.2 min on 16 vCPUs (Intel Xeon).", "UppASD, classical Heisenberg Monte Carlo temperature scan with the model's ground state (2 spins and 76 couplings per cell, supercells of some thousands of spins): 3.0 min on 2 vCPUs (AMD EPYC).", "Together these used 79 vCPU-minutes."]}}